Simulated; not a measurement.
{"formula": "LaAuSbS", "space_group": "R-3m", "property": "Mössbauer parameters", "of": {"nucleus": "121Sb"}, "method": {"name": "r²SCAN+rVV10", "program": "dft", "known_error": "In our tests its isomer shifts missed 16 measured ones by 0.5 mm/s on average, and its quadrupole couplings missed 83 measured ones of various elements, three of them Sb's, by 10% in the median."}, "notes": ["The parameters are for atoms at rest. Velocities are for the γ ray of 37.13 keV. The coupling is eQVzz, for the ground level's tabulated quadrupole moment Q of −543 mb (Stone, IAEA, INDC(NDS)-0833, 2021).", "The isomer shift is against InSb, from the density at the nucleus by a straight line that is fitted to the measured shifts of 16 sites. In our tests that line put InSb itself at +0.47 mm/s, and not at zero. How well it ranks similar crystals hasn't been tested.", "Spin–orbit coupling is left out, which can move the gradients at and beside Au and Sb. In our tests it moved some heavy elements' by next to nothing, and Bi's in Bi₂Se₃ by over half."], "structure": {"cell": {"a": 4.643, "c": 34.232}, "sites": [["La", "6c", 0, 0, 0.1107], ["Au", "6c", 0, 0, 0.3791], ["Sb", "6c", 0, 0, 0.2941], ["S", "6c", 0, 0, 0.1967]], "relaxed_in": "r²SCAN+rVV10", "starting_structure": "a calculated one from the Alexandria database"}, "values": {"sites": {"Sb": {"isomer_shift_mm_per_s": -0.48, "quadrupole_coupling_mm_per_s": -7.7, "Vzz_1e21_V_per_m2": 17.6, "asymmetry": 0, "Vzz_axis": "along c (towards a neighbouring Au)"}}}, "ground_state": {"method": "r²SCAN+rVV10", "program": "dft", "energy_above_hull_meV_per_atom": 135, "magnetic_order": "none"}, "notes_on_the_results": {"notes": ["By Löwdin's projections, Sb's valence shell holds 1.75 s and 3.59 p electrons, of which the p orbital along the axis of Vzz holds 1.11 electrons, and the two across it 1.24 each on average. These counts move charge from anions to cations, so they compare only between sites with like neighbours, and to about 0.03 electron. In our tests an imbalance of under 0.2 electron followed the gradient poorly. In a few test crystals an s electron was worth about −19 mm/s of shift, and a p electron +1."]}, "run_times": {"this_property": ["r²SCAN+rVV10 single point with electric field gradients, 2 runs (8 atoms): 13 s (968 k-points) and 21 s (2,700 k-points) on 16 vCPUs (AMD EPYC).", "r²SCAN+rVV10 single point (8 atoms, 512 k-points): 41 s on 4 vCPUs (AMD EPYC).", "Together these used 12 vCPU-minutes."]}}